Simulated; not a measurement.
{"material": "amorphous C₆₂B₃₈ at 3.042 g/cm³", "family": "covalent amorphous films", "design": {"base": "B", "second": "C", "second_percent": 62, "third": null, "third_percent": 0, "fourth": null, "fourth_percent": 0, "packing": 100}, "nominal_atomic_percent": {"B": 38.0, "C": 62.0}, "method": "One cell of this glass, which learned potentials quenched from the melt and DFT then relaxed. One cell's values scatter about the glass's. Springs hindered gas molecules from forming while it was hot, and where there is Si they also hinder any O from bonding to C or H. The density is an input. So fast a quench leaves far more dangling bonds than a real film has, and the composition may really crystallise or unmix. VASP then calculated the cells in r²SCAN+rVV10 at one k-point, without spin. A cell counts as relaxed if no force is over 0.15 eV/Å. A learned potential proposes how the ions follow a strain or a field, and directions in which it slides are pinned. That can leave one cell's modulus a fifth too high. The moduli are Voigt's averages, an upper bound. Neighbours are counted within 0.4 Å of the sum of their covalent radii but not across four-membered rings, and their means are over the atoms other than hydrogen. The mean bond length averages each kind of bond's median, and leaves out bonds to hydrogen. The formation energy is from the elements' crystals and molecules, whose runs had their own cutoff and k-meshes, with no correction. The electrons' responses are plain r²SCAN's. The spectrum is of independent electrons on a finer mesh, with the empty bands raised by HSE06's shift. The index is at 633 nm, from ε∞ in a finite field, with that spectrum's dispersion. A defect's absorption can pull a cell's index below √ε∞.", "check_against_measurements": {"summary": "Against measurements on deposited films, at their measured densities, this method's mean error, and its root-mean-square error in a change, were: Young's modulus 15% high and 31% (9 cases, and 4 with no value); index 31% high and 76% (10 cases, and 7 with no value); dielectric constant κ 4% low and 23% (13 cases, and 1 with no value). Over amorphous materials of all sorts, they were 1% high and 2% for 50 bond lengths, and 1% high and 13% for 53 coordination numbers. The index did no better than predicting no change. No formation energy or thermal conductivity was compared.", "properties": {"Young's modulus": {"bar": "missed, with an error in a change of 31%, against a bar of 22% and 143% for predicting no change", "least_change_taken_as_resolved": "37%"}, "dielectric constant κ": {"bar": "missed, with an error in a change of 23%, against a bar of 15% and 40% for predicting no change", "least_change_taken_as_resolved": "27%"}, "mean bond length": {"bar": "missed, with an error in a change of 2.7% among films, against a bar of 2% and 22% for predicting no change", "least_change_taken_as_resolved": "4%"}, "mean coordination number": {"bar": "missed, with an error in a change of 13% (15% among films), against a bar of 10% and 69% for predicting no change", "least_change_taken_as_resolved": "17%"}}, "failed": {"refractive index": "an error in a change of 76%, against a bar of 3.5% and 18% for predicting no change"}}, "atoms_in_the_cell": {"B": 38, "C": 62}, "density_g_per_cm3": 3.042, "youngs_modulus_gpa": 544.892, "mean_coordination": 4.24, "mean_bond_length_angstrom": 1.585, "formation_energy_ev_per_atom": 0.512, "pressure_gpa": 26.163, "bulk_modulus_gpa": 372.845, "shear_modulus_gpa": 216.842, "failures": [], "structure_from_the_learned_potential": {"cubic_cell_side_angstrom": 8.576, "positions_angstrom": {"B": [[8.302, 3.109, 7.554], [6.994, 6.113, 2.332], [1.858, 5.835, 4.543], [4.851, 2.046, 3.674], [7.209, 0.631, 3.907], [2.724, 0.461, 7.552], [8.463, 0.274, 2.716], [8.353, 6.602, 0.018], [3.507, 5.163, 7.966], [7.646, 4.793, 4.095], [2.148, 6.06, 0.23], [5.484, 6.007, 5.18], [1.839, 4.285, 3.732], [6.086, 1.273, 1.537], [1.374, 8.039, 0.663], [1.639, 7.159, 6.615], [6.575, 8.481, 2.48], [3.251, 8.116, 3.883], [7.534, 0.289, 1.216], [1.938, 3.93, 6.391], [7.587, 1.953, 0.786], [5.958, 4.919, 3.933], [5.632, 4.278, 8.284], [3.048, 3.284, 2.414], [4.362, 0.509, 5.629], [5.432, 4.235, 2.244], [7.987, 6.127, 6.039], [7.303, 2.584, 2.936], [6.863, 8.225, 6.605], [1.56, 1.747, 6.611], [6.692, 4.458, 1.097], [2.112, 1.24, 0.916], [0.454, 0.938, 1.158], [0.911, 5.06, 2.218], [4.434, 4.658, 4.528], [8.147, 1.663, 5.148], [3.95, 2.514, 8.465], [1.151, 2.264, 3.443]], "C": [[0.456, 6.204, 7.139], [2.437, 1.992, 8.176], [0.964, 8.194, 5.563], [6.75, 3.472, 4.141], [6.994, 8.09, 4.987], [5.972, 6.759, 0.169], [3.454, 1.859, 3.02], [0.953, 5.381, 8.126], [0.673, 3.96, 8.492], [6.428, 4.601, 7.005], [1.824, 8.519, 4.288], [3.067, 4.942, 6.555], [2.718, 6.21, 5.853], [3.357, 8.029, 2.341], [1.49, 3.043, 7.587], [4.411, 7.857, 4.778], [0.384, 0.821, 6.224], [8.031, 0.443, 7.352], [2.332, 1.475, 4.078], [7.07, 2.79, 5.433], [5.783, 7.345, 4.349], [8.365, 4.658, 5.453], [3.466, 0.897, 1.754], [5.339, 3.576, 3.645], [5.948, 7.089, 7.316], [7.464, 1.817, 7.848], [5.98, 2.097, 6.024], [4.94, 1.171, 7.985], [4.158, 4.072, 0.186], [0.523, 6.67, 3.912], [8.355, 7.3, 5.072], [2.539, 2.008, 5.455], [4.059, 6.798, 5.762], [4.01, 4.268, 1.675], [5.845, 7.154, 2.854], [8.425, 8.225, 0.085], [3.69, 6.812, 8.278], [6.08, 1.336, 3.067], [8.381, 1.662, 3.594], [0.479, 3.817, 1.382], [1.487, 3.384, 2.402], [7.583, 3.835, 6.382], [6.089, 1.767, 7.353], [3.927, 4.045, 5.848], [1.931, 7.467, 2.037], [4.186, 0.262, 7.118], [6.457, 5.928, 6.483], [2.326, 7.624, 8.086], [1.147, 4.335, 5.139], [4.438, 6.924, 2.13], [7.093, 6.048, 0.753], [2.148, 5.997, 1.759], [4.731, 6.901, 0.726], [4.822, 1.873, 5.24], [8.333, 5.71, 3.086], [7.672, 3.307, 1.591], [3.182, 5.128, 3.701], [3.495, 5.602, 2.325], [4.69, 1.361, 0.856], [4.479, 7.333, 7.091], [1.016, 7.867, 3.164], [3.743, 2.696, 5.683]]}}, "structure_relaxed_by_dft": {"cubic_cell_side_angstrom": 8.576, "positions_angstrom": {"B": [[8.316, 3.09, 7.59], [6.841, 5.94, 2.379], [1.852, 5.846, 4.53], [4.849, 2.065, 3.68], [7.194, 0.653, 3.882], [2.688, 0.496, 7.537], [8.447, 0.25, 2.704], [8.352, 6.597, 0.045], [3.405, 5.176, 7.959], [7.755, 4.764, 4.121], [2.016, 6.139, 0.277], [5.487, 6.012, 5.148], [1.873, 4.29, 3.731], [6.06, 1.315, 1.535], [1.363, 7.994, 0.628], [1.628, 7.153, 6.586], [6.525, 8.457, 2.429], [3.235, 8.127, 3.854], [7.537, 0.289, 1.2], [1.902, 3.908, 6.405], [7.63, 1.955, 0.78], [5.987, 4.943, 3.859], [5.629, 4.308, 8.31], [3.038, 3.278, 2.387], [4.379, 0.545, 5.635], [5.44, 4.245, 2.221], [7.935, 6.155, 5.991], [7.312, 2.611, 2.951], [6.851, 8.215, 6.581], [1.555, 1.703, 6.6], [6.706, 4.471, 1.092], [2.105, 1.234, 0.9], [0.458, 0.907, 1.19], [0.884, 5.073, 2.213], [4.429, 4.676, 4.543], [8.134, 1.652, 5.168], [3.871, 2.582, 8.522], [1.136, 2.171, 3.383]], "C": [[0.461, 6.171, 7.086], [2.44, 2.04, 8.188], [0.945, 8.189, 5.553], [6.798, 3.509, 4.161], [6.967, 8.123, 4.963], [5.95, 6.768, 0.154], [3.447, 1.86, 3.0], [0.917, 5.376, 8.142], [0.638, 3.962, 8.506], [6.422, 4.599, 7.024], [1.803, 8.505, 4.272], [3.011, 4.972, 6.524], [2.707, 6.232, 5.812], [3.338, 8.029, 2.325], [1.453, 3.027, 7.565], [4.391, 7.907, 4.762], [0.366, 0.818, 6.213], [7.999, 0.444, 7.339], [2.335, 1.445, 4.081], [7.084, 2.801, 5.453], [5.762, 7.371, 4.333], [8.408, 4.676, 5.553], [3.442, 0.897, 1.756], [5.359, 3.594, 3.622], [5.935, 7.099, 7.294], [7.441, 1.797, 7.867], [5.964, 2.134, 6.033], [4.936, 1.122, 7.991], [4.14, 4.113, 0.164], [0.505, 6.684, 3.893], [8.328, 7.316, 5.058], [2.505, 2.01, 5.441], [4.066, 6.82, 5.725], [4.006, 4.298, 1.671], [5.797, 7.135, 2.825], [8.405, 8.208, 0.041], [3.668, 6.818, 8.233], [6.056, 1.334, 3.042], [8.358, 1.655, 3.592], [0.484, 3.825, 1.405], [1.491, 3.37, 2.44], [7.588, 3.822, 6.439], [6.067, 1.762, 7.339], [3.913, 4.062, 5.864], [1.918, 7.464, 2.024], [4.16, 0.271, 7.108], [6.451, 5.915, 6.482], [2.32, 7.609, 8.036], [1.16, 4.33, 5.144], [4.398, 6.916, 2.11], [7.073, 6.032, 0.741], [2.133, 5.986, 1.78], [4.7, 6.892, 0.698], [4.805, 1.919, 5.232], [8.306, 5.682, 3.087], [7.667, 3.307, 1.589], [3.188, 5.136, 3.705], [3.484, 5.608, 2.311], [4.672, 1.39, 0.826], [4.471, 7.345, 7.063], [1.001, 7.867, 3.153], [3.721, 2.721, 5.662]]}}, "run_times": ["melt and quenches on learned NEPs in LAMMPS, and an anneal on PET-MAD-S 1.6, 6 runs (100 atoms): 3,734 to 6,099 s each on 4 vCPUs (AMD EPYC, Intel Xeon).", "r²SCAN+rVV10 relaxation in VASP, 6 runs (100 atoms): 345 to 987 s each on 16 vCPUs (AMD EPYC, Intel Xeon).", "r²SCAN response to a field in VASP, 3 runs (100 atoms): 723 to 939 s each on 16 vCPUs (AMD EPYC, Intel Xeon).", "r²SCAN+rVV10 force constants in VASP (100 atoms): 527 s on 16 vCPUs (AMD EPYC).", "r²SCAN+rVV10 elastic constants in VASP, with no result, 2 runs: 282 to 390 s each on 16 vCPUs (AMD EPYC, Intel Xeon).", "HSE06 levels in VASP, 4 runs (100 atoms): 35 to 70 s each on 16 vCPUs (AMD EPYC, Intel Xeon).", "r²SCAN optical spectrum in VASP, 4 runs (100 atoms): 199 to 235 s each on 16 vCPUs (AMD EPYC).", "r²SCAN response to a field in VASP, with no result: 45 s on 16 vCPUs (AMD EPYC).", "r²SCAN+rVV10 elastic constants in VASP, 4 runs (100 atoms): 524 to 1,132 s each on 16 vCPUs (AMD EPYC, Intel Xeon).", "r²SCAN+rVV10 force constants in VASP, with no result, 2 runs: 260 to 300 s each on 16 vCPUs (AMD EPYC)."]}